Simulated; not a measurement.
{"series": "A vacancy of O, in a stack of amorphous HfO₂ between TiN(001) electrodes with 5.2 more O per nm², by its depth", "what_changes": "its depth", "about": "These values are gathered from the members' own records, and the series may have further members that aren't given here. A pair of members is compared in the methods that have both. The methods disagree on it if two put it in opposite orders, each by more than any stated margin, and it's otherwise too close to tell if one is within that margin. Signs are counted likewise. A percentage is null where the mean size is within the margin. Agreement between methods doesn't show that they're right.", "quantities": [{"quantity": "the formation energy at the electrode's Fermi level, with atoms from their elements, in eV"}, {"quantity": "the shift of the electron barrier at the nearer interface, in eV", "methods_and_checks": ["Plane-wave PAW DFT, with waves that fade out about a cutoff of 510 eV and end at 561, a shifted 2×2×1 k-mesh and 0.2 eV of Gaussian smearing, extrapolated to none. The meta-GGA r²SCAN relaxed all the atoms, and so did the screened hybrid HSE06 for a defect that was put over 3.5 Å into the oxide. The other values, with the meta-GGA LAK's and the GGA PBEsol's, are single points on r²SCAN's structures. Each functional's last run had a search for lower electronic states, and a free spin unless a note says otherwise. A hybrid gives the oxide the widest gap of these, and is the least suited to the metal. Against 10 measured barriers for electrons, in stacks with stoichiometric interfaces, HSE06 was 1.34 eV off on average (42% of their size), mostly too low. That failed our check, as it did no better between like cases than predicting no change. Against 8 measured barriers for electrons, in stacks with oxidised interfaces, HSE06 was 0.80 eV off on average (25% of their size), mostly too low. That failed our check, as it did no better between like cases than predicting no change. A defect's shift of the barrier had the measured sign in 9 of 9 cases in HSE06, as a median over sites, though 7 of those medians were under 0.1 eV. No formation energy or size of a shift was checked. The members also differ in their sites' own bonding. The cell is neutral, so any charge on the defect comes from the electrodes, whose Fermi level sets it. Every value is for this cell's 8.6 × 10¹³ defects per cm², with no correction to a lone defect. Inside the oxide that density favours smaller charges, lowers a positive defect's levels and raises a negative one's. No value has vibrations or temperature. In r²SCAN this glass's bands lie about 0.3 eV higher in its middle than near its faces, which a charged defect feels, and which the given edges average out. "], "members": [{"member": "2.1 Å from the electrode's outer plane at interface 1, where O287 had one Hf and one Ti", "HSE06": -0.26, "LAK": -0.24, "r²SCAN": -0.23, "PBEsol": -0.2}, {"member": "4.2 Å from the electrode's outer plane at interface 1, in the amorphous HfO₂, where O135 had four Hf", "note": "In HSE06 and r²SCAN the bonding also changed over 5 Å from the defect (6 bonds), which is particular to this model, and the bands' shifts include that dipole. Atoms there moved by up to 1.0 Å, so in another cell the energy could differ by half an eV or more.", "HSE06": -0.52, "LAK": -0.46, "r²SCAN": -0.45}, {"member": "2.1 Å from the electrode's outer plane at interface 2, where O248 had two Hf and one Ti", "note": "In r²SCAN O271 has left its site, 4.4 Å from the electrode's outer plane at interface 2, in the amorphous HfO₂, for a place 1.9 Å away and 2.8 Å from the electrode's outer plane at interface 2. So the values are of the defect together with that rearrangement. In r²SCAN the bonding also changed over 5 Å from the defect (Hf168–O289 and Hf203–O243), which is particular to this model, and the bands' shifts include that dipole. Atoms there moved by up to 0.7 Å, so in another cell the energy could differ by half an eV or more. The barrier's shift is this form's, and not the defect's in general. In r²SCAN another form, in which no atom has left its site, is 0.02 eV higher, and at this cell's density shifts it by −0.38 eV instead of −0.55.", "HSE06": -0.62, "LAK": -0.57, "r²SCAN": -0.55, "PBEsol": -0.5}], "agreement": {"margin": 0.02, "all methods": {"on_each_member's_sign": {"agree": 3, "disagree": 0}, "on_each_pair's_order": {"agree": 3, "disagree": 0}}, "LAK against HSE06": {"on_each_member's_sign": {"agree": 3, "disagree": 0}, "on_each_pair's_order": {"agree": 3, "disagree": 0}, "mean_difference": 0.0433, "mean_absolute_difference_as_percent_of_the_mean_size": 9.3, "mean_absolute_difference_in_changes_between_members_as_percent_of_their_mean_size": 11.1}, "r²SCAN against HSE06": {"on_each_member's_sign": {"agree": 3, "disagree": 0}, "on_each_pair's_order": {"agree": 3, "disagree": 0}, "mean_difference": 0.0567, "mean_absolute_difference_as_percent_of_the_mean_size": 12.1, "mean_absolute_difference_in_changes_between_members_as_percent_of_their_mean_size": 11.1}, "PBEsol against HSE06": {"on_each_member's_sign": {"agree": 2, "disagree": 0}, "on_each_pair's_order": {"agree": 1, "disagree": 0}, "mean_difference": 0.09, "mean_absolute_difference_as_percent_of_the_mean_size": 20.5, "mean_absolute_difference_in_changes_between_members_as_percent_of_their_mean_size": 16.7}}}]}